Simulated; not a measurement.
{"formula": "LiTlZnSe2", "space_group": "C2/m", "property": "electric field gradients and quadrupole couplings", "method": {"name": "r²SCAN", "program": "dft", "known_error": "In our tests on 74 crystals, 83 quadrupole couplings of various elements lay typically 10% from the measured ones, and within 25% four times in five, though small ones can be far off."}, "notes": ["The gradients are for atoms at rest. Vzz is the tensor's principal value of largest size. A coupling is the size of eQVzz/h, for the isotope's tabulated quadrupole moment Q (Stone, IAEA, INDC(NDS)-0833, 2021). A site's number counts its element's sites in the structure's order.", "Spin–orbit coupling is left out, which can move the gradients at and beside Tl. In our tests it moved some heavy elements' by next to nothing, and Bi's in Bi₂Se₃ by over half.", "We haven't compared a gradient at Tl with measurement, so the known error doesn't cover it.", "The remaining notes are on the crystal's structure and ground state.", "The gap in r²SCAN is typically 20 to 30% too narrow, by our tests.", "With spin–orbit coupling a gap in r²SCAN is usually too narrow, so it needn't be nearer the real one than the gap without."], "values": {"sites": {"Li": {"Vzz_1e21_V_per_m2": 0.028, "asymmetry": 0.54, "isotope": "7Li", "quadrupole_coupling_size_MHz": 0.027, "highest_NQR_line_MHz": 0.014}, "Tl": {"Vzz_1e21_V_per_m2": 5.9, "asymmetry": 0.68}, "Zn": {"Vzz_1e21_V_per_m2": 1.87, "asymmetry": 0.65, "Vzz_axis": "towards a neighbouring Se", "isotope": "67Zn", "quadrupole_coupling_size_MHz": 5.52, "highest_NQR_line_MHz": 1.55}, "Se1": {"Vzz_1e21_V_per_m2": 12.6, "asymmetry": 0.69}, "Se2": {"Vzz_1e21_V_per_m2": -13.3, "asymmetry": 0.48}}}, "structure": {"cell": {"a": 13.571, "b": 4.16, "c": 10.59, "beta": 126.17}, "sites": [["Li", "4i", 0.1434, 0, 0.4246], ["Tl", "4i", 0.3296, 0, 0.8732], ["Zn", "4i", 0.4534, 0, 0.3195], ["Se", "4i", 0.0751, 0, 0.828], ["Se", "4i", 0.3331, 0, 0.4259]], "relaxed_in": "r²SCAN", "starting_structure": "a calculated one from the Alexandria database"}, "ground_state": {"method": "r²SCAN", "program": "dft", "energy_above_hull_meV_per_atom": 24, "magnetic_order": "none"}, "run_times": {"this_property": ["r²SCAN single point with electric field gradients (10 atoms, 180 k-points): 19 s on 4 vCPUs (Intel Xeon)."]}}